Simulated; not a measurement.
{"formula": "FeSn", "space_group": "Pmma", "property": "relaxed structure and formation energy", "method": {"name": "r²SCAN", "program": "our DFT code", "known_error": "On magnetic metals in our tests, it missed measured formation enthalpies by 0.08 eV per atom and volumes by 2% on average. Its competing phases and elements may have used any of our builds. Put on one zero, their energies agreed within 0.13 meV per atom in nine of ten, but about one magnetic run in fifty ended in another state."}, "notes": ["A learned potential took the relaxation's first steps, and DFT finished it. No distortion of lower symmetry was looked for, except any that an order of spins or orbitals brings, so the crystal may be unstable against one.", "The values with spin–orbit coupling rest on a further run, with no atom moved and the spins started along c. All the others leave it out.", "The hull is built from a list of measured and predicted phases of these elements, in the same method. Most of those were relaxed by a learned potential and then loosely by DFT, which in a few left the potential's cell as it was.", "In our tests the cohesive energies of 22 transition metals missed by 0.4 eV per atom on average, and a compound carries its elements' errors in proportion.", "The states at the Fermi level are averaged over about 0.1 eV.", "A label such as Fe1 counts that element's sites, in the structure's order.", "The formation energy is relative to ferromagnetic bcc Fe and grey Sn.", "r²SCAN puts the magnetic metals Cr, Fe and Co too low in energy beside many of their compounds, so one that has been made can seem unstable, most of all where that element is among its competing phases. In our tests, the formation energies of CoSb, Co₂P, Zr₂Co, HfCo₂, FeGe, FeSi and Cr₃Si lay about 0.1 to 0.2 eV per atom above measured ones, but those of Pt's alloys with Cr or Fe (CrPt₃, FePt, FePt₃ and Fe₃Pt) lay about as far below. r²SCAN puts grey tin, the reference for Sn, about 0.1 eV per atom too far below white tin, the metal (against the real difference in Mehl et al., arXiv:2010.07168). So a metal's formation energy can be about 0.1 eV too high for each Sn atom, as our fit to measured intermetallics also finds, with a wide scatter. That changes its energy above the hull only where elemental Sn is a competing phase.", "r²SCAN can give a metal moments that are too large, or that the real one lacks, and can choose the wrong order."], "structure": {"cell": {"a": 5.072, "b": 3.997, "c": 7.292}, "sites": [["Fe", "2a", 0, 0, 0], ["Fe", "2f", 0.25, 0.5, 0.1214], ["Sn", "2e", 0.25, 0, 0.3705], ["Sn", "2f", 0.25, 0.5, 0.7607]], "relaxed_in": "r²SCAN", "before_relaxation": {"source": "a calculated one from the Open Quantum Materials Database", "space_group": "Pmma", "cell": {"a": 5.044, "b": 3.975, "c": 7.28}, "sites": [["Fe", "2a", 0, 0, 0], ["Fe", "2f", 0.25, 0.5, 0.1201], ["Sn", "2e", 0.25, 0, 0.3699], ["Sn", "2f", 0.25, 0.5, 0.7608]]}}, "values": {"formation_energy_eV_per_atom": 0.151, "energy_above_hull_meV_per_atom": 151, "cohesive_energy_eV_per_atom": 3.81, "band_gap_eV": 0.0, "states_at_fermi_level_per_eV_per_atom": 0.49, "unenhanced_sommerfeld_coefficient_mJ_per_K2_per_mol_of_atoms": 1.15, "density_g_per_cm3": 7.84, "volume_Å3_per_atom": 18.48, "magnetic_order": "ferromagnetic", "kind_of_order_is_decided_in_this_method": true, "net_moment_μB_per_formula_unit": 2.54, "formation_energy_with_spin_orbit_eV_per_atom": 0.154, "band_gap_with_spin_orbit_eV": 0.0, "states_at_fermi_level_with_spin_orbit_per_eV_per_atom": 0.49, "dimensions_of_bonding": 3, "is_polar": false, "nearest_neighbours_Å": {"Fe–Fe": 2.53, "Fe–Sn": 2.63}, "neighbours": {"Fe1": "6 Fe (4 at 2.53 and 2 at 2.54 Å) and 6 Sn (4 at 2.94 and 2 at 2.98 Å)", "Fe2": "4 Fe at 2.53 Å and 5 Sn (1 at 2.63, 2 at 2.68 and 2 at 2.70 Å)", "Sn1": "4 Fe (2 at 2.70 and 2 at 2.98 Å) and 8 Sn (2 at 3.16, 4 at 3.37 and 2 at 3.48 Å)", "Sn2": "7 Fe (1 at 2.63, 2 at 2.68 and 4 at 2.94 Å) and 6 Sn (4 at 3.37 and 2 at 3.48 Å)"}, "lowest_mixture_of_other_formulas": [{"formula": "Fe", "share_of_atoms": 0.5}, {"formula": "Sn", "share_of_atoms": 0.5}], "energy_above_that_mixture_meV_per_atom": 151}, "measured": ["Measured on FeSn (P6/mmm): band gap 0 eV (metallic, no gap).", "Measured on FeSn (P6/mmm): volume 18.15 Å³/atom (diffraction)."], "repeats": [{"of": "relaxation and ground state", "report": ["VASP relaxed FeSn again in r²SCAN, from our DFT code's structure but with its own starting spins, with VASP's own PAW files and energies of the elements. Our DFT code's values are in brackets.", "It has space group Pmma, with a = 5.067 Å (5.072 Å), b = 4.002 Å (3.997 Å), c = 7.306 Å (7.292 Å), and no atom shifted by more than 0.006 Å within the cell.", "Formation energy: 0.152 eV per atom (0.151).", "Volume: 18.52 Å³ per atom (18.48).", "Gap: 0.00 eV (0.00).", "Net moment: 2.56 μB per formula unit (2.54).", "Largest site moment: 2.87 μB (2.85).", "Magnetism: ferromagnetic, with a net moment of 2.56 μB per formula unit (μ₀M = 0.806 T). The moments within atomic spheres, whose radii are about 0.4 of each atom's shortest bond and so grow with it, are Fe1 2.87, Fe2 2.58, Sn1 −0.04, Sn2 −0.04 μB.", "This is the lowest state found from 20 collinear starts. On the structure relaxed from parallel spins, rougher runs with fewer k-points give the states these energies in meV per Fe, by the share of pairs that are opposed: parallel, 0; none of Fe1–Fe2 at 2.52 Å, none of Fe2–Fe2 at 3.09 Å and all at 6.08 Å, +12.4; half of Fe1–Fe2 at 2.52 Å, none of Fe2–Fe2 at 3.09 Å and none at 6.08 Å, +151; all of Fe1–Fe2 at 2.52 Å, none of Fe2–Fe2 at 3.09 Å and none at 6.08 Å, +382. With each relaxed and with the full k-points, the best other state lies 14.8 meV per Fe higher. The list leaves out further states, from +155 up."], "run_times": {"this_calculation": ["The learned potential PET-OMat, finite-difference Hessian to precondition DFT's relaxation, 6 runs: from 10 s (8 atoms) to 12 s (16 atoms) on 4 vCPUs (AMD EPYC), summing to 65 s."]}}], "notes_on_the_results": {"notes": ["Another structure of this formula, a measured one (COD 1523159) in space group P6/mmm, lies 83 meV per atom below the crystal. That structure has a formation energy of 0.069 eV per atom and 18.4 Å³ per atom, and is listed with 6 atoms in its primitive cell. On its own mesh of k-points, that structure's gap is zero in r²SCAN."]}, "run_times": {"relaxation_and_ground_state": ["The learned potential PET-OMat, first guess at the structure, which DFT may not use (8 atoms): 8 s on 4 vCPUs (AMD EPYC).", "Our DFT code, r²SCAN single point, 7 runs (8 atoms): from 12 s (72 k-points, spin-polarised) to 29 s (320 k-points, spin-polarised, light settings) on 4 vCPUs, summing to 2.3 min.", "Our DFT code, r²SCAN single point, 20 runs (spin-polarised): from 8 s (16 atoms, 160 k-points, light settings) to 60 s (32 atoms, 160 k-points) on 16 vCPUs (AMD EPYC), summing to 5.9 min.", "Our DFT code, r²SCAN relaxation, 5 runs (spin-polarised): from 22 s (8 atoms, 280 k-points, 7 steps) to 50 s (16 atoms, 320 k-points, 5 steps) on 16 vCPUs (AMD EPYC), summing to 2.9 min.", "Our DFT code, r²SCAN single point with band energies (8 atoms, 640 k-points, bands at 264 k-points, spin-polarised): 23 s on 16 vCPUs (AMD EPYC).", "Our DFT code, r²SCAN single point with density of states (8 atoms, 120 k-points, 960-point k-mesh for the density of states, spin-polarised): 15 s on 16 vCPUs (AMD EPYC).", "Our DFT code, r²SCAN+SOC single point with density of states (8 atoms, 120 k-points, 960-point k-mesh for the density of states): 35 s on 16 vCPUs (AMD EPYC).", "Together these used 2.8 vCPU-hours."]}}